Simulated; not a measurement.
{"formula": "Na5TlF6", "space_group": "C2/m", "property": "band gap", "method": {"name": "HSE06, without phonons or spin–orbit coupling, but for the values that name the coupling", "program": "dft", "known_error": "In our tests on ten halides of Tl or Pb, HSE06 without spin–orbit coupling missed the measured gap by 0.3 eV on average, either way."}, "notes": ["The change that spin–orbit coupling makes to the gap is from HSE06 made self-consistent with it.", "In our tests on five halides of Tl or Pb, HSE06's gap with the coupling was 0.4 to 1.0 eV narrower than the measured one.", "Coordinates of k are in the reciprocal axes of the conventional cell."], "structure": {"cell": {"a": 5.917, "b": 10.205, "c": 5.879, "beta": 109.97}, "sites": [["Na", "2a", 0, 0, 0], ["Na", "4g", 0, 0.3355, 0], ["Na", "4h", 0, 0.1678, 0.5], ["Tl", "2d", 0, 0.5, 0.5], ["F", "4i", 0.2292, 0, 0.7746], ["F", "8j", 0.2265, 0.1836, 0.2403]], "relaxed_in": "r²SCAN", "starting_structure": "a calculated one from the Alexandria database"}, "values": {"band_gap_eV": 5.43, "gap_type": "indirect", "valence_top_at": "zone-boundary point k = (0, 1, 0.5)", "conduction_bottom_at": "zone-boundary point k = (0, 0, 0.5)", "least_direct_gap_eV": 5.59, "least_direct_gap_at": "zone-boundary point k = (0, 0, 0.5)", "band_gap_with_spin_orbit_eV": 5.23, "least_direct_gap_with_spin_orbit_eV": 5.39}, "ground_state": {"method": "r²SCAN", "program": "dft", "energy_above_hull_meV_per_atom": 63, "band_gap_eV": 4.69, "band_gap_with_spin_orbit_eV": 4.47, "magnetic_order": "none"}, "run_times": {"this_property": ["HSE06 single point with band energies, 2 runs (12 atoms): 11 s (36 k-points, bands at 4 k-points) and 12 s (3×3×3 k-mesh, bands at 2 k-points) on 16 vCPUs (Intel Xeon).", "HSE06+SOC single point with band energies (12 atoms, 3×3×3 k-mesh, bands at 2 k-points): 88 s on 16 vCPUs (Intel Xeon).", "Together these used 30 vCPU-minutes."]}}